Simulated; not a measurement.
{"formula": "Ca3V2Si3O12", "space_group": "P-1", "property": "relaxed structure and formation energy", "method": {"name": "r²SCAN+U (U = 1 eV on V)", "program": "dft", "known_error": "On oxides and halides with a U in our tests, it missed measured formation enthalpies by 0.03 eV per atom and volumes by 1% on average. Its competing phases and elements may have used one too. Put on one zero, their energies agreed within 0.13 meV per atom in nine of ten, but about one magnetic run in fifty ended in another state."}, "notes": ["A learned potential took the relaxation's first steps, and DFT finished it. No distortion of lower symmetry was looked for, except any that an order of spins or orbitals brings, so the crystal may be unstable against one.", "The hull is built from a list of measured and predicted phases of these elements, in the same method. Most of those were relaxed by a learned potential and then loosely by DFT, which in a few left the potential's cell as it was.", "The energies of the metals with a U, and of O₂, F₂ and Cl₂, each have a shift that is fitted to measured formation enthalpies.", "A label such as Ca1 counts that element's sites, in the structure's order.", "The formation energy is relative to fcc Ca, V's fitted energy, diamond Si and O₂'s fitted energy.", "Our list of phases has no other structure of this formula, so none was compared.", "In our tests on oxides, the gap in r²SCAN with a U missed measured ones by 0.5 eV on average, and was about as often too wide as too narrow.", "r²SCAN+U can choose the wrong magnetic order, or give one to a crystal that really has none.", "With a U, an order of the d orbitals can distort a crystal far more than it really does."], "caution": "Some of these results are doubtful; see the notes after them.", "values": {"formation_energy_eV_per_atom": -3.188, "energy_above_hull_meV_per_atom": 0, "band_gap_eV": 1.35, "gap_is_direct": true, "least_direct_gap_eV": 1.35, "density_g_per_cm3": 3.76, "volume_Å3_per_atom": 11.0, "magnetic_order": "ferromagnetic", "kind_of_order_is_decided_in_this_method": false, "net_moment_μB_per_formula_unit": 4.0, "dimensions_of_bonding": 3, "is_polar": false, "nearest_neighbours_Å": {"Si–O": 1.64, "V–O": 2.01, "Ca–O": 2.35}, "neighbours": {"Ca1, Ca2, Ca3, Ca4, Ca5 and Ca6": "8 O at 2.35 to 2.54 Å", "V1, V2, V3, V4, V5, V6, V7 and V8": "6 O at 2.01 to 2.05 Å [VO₆ octahedron]", "Si1, Si2, Si3, Si4, Si5 and Si6": "4 O at 1.64 to 1.65 Å [SiO₄ tetrahedron, angles 102 to 114°]", "O1, O2, O3, O4, O5, O6, O7, O8, O9, O10, O11, O12, O13, O14, O15, O16, O17, O18, O19, O20, O21, O22, O23 and O24": "1 Si at 1.64 to 1.65 Å, 1 V at 2.01 to 2.05 Å (Si–O–V 132 to 135°) and 2 Ca at 2.35 to 2.54 Å"}, "shortest_distances_of_other_pairs_Å": {"Ca–Si": 3.01, "Ca–V": 3.36, "V–Si": 3.36, "Ca–Ca": 3.67, "Si–Si": 3.69}, "lowest_mixture_of_other_formulas": [{"formula": "CaSiO3", "space_group": "P-1", "share_of_atoms": 0.75, "formation_energy_eV_per_atom": -3.365, "structure_is_from": "the Materials Project"}, {"formula": "V2O3", "space_group": "C2/c", "share_of_atoms": 0.25, "formation_energy_eV_per_atom": -2.517, "structure_is_from": "the Materials Project"}], "energy_above_that_mixture_meV_per_atom": -34}, "measured": ["Measured on Ca3V2(SiO4)3 (garnet, Ia-3d): density 3.76 g/cm³.", "Measured on Ca3V2Si3O12 (garnet, Ia-3d): density 3.765 g/cm³ (298 K, X-ray diffraction)."], "structure": {"cell": {"a": 10.438, "b": 10.456, "c": 10.463, "alpha": 109.35, "beta": 109.55, "gamma": 109.42}, "sites": [["Ca", "2i", 0.1234, 0.2468, 0.3733], ["Ca", "2i", 0.1233, 0.3751, 0.7495], ["Ca", "2i", 0.2504, 0.874, 0.6253], ["Ca", "2i", 0.2517, 0.3761, 0.1258], ["Ca", "2i", 0.3763, 0.1261, 0.2513], ["Ca", "2i", 0.3756, 0.7499, 0.1254], ["V", "1a", 0, 0, 0], ["V", "1b", 0, 0, 0.5], ["V", "1c", 0, 0.5, 0], ["V", "1d", 0.5, 0, 0], ["V", "1e", 0.5, 0.5, 0], ["V", "1f", 0.5, 0, 0.5], ["V", "1g", 0, 0.5, 0.5], ["V", "1h", 0.5, 0.5, 0.5], ["Si", "2i", 0.1247, 0.7499, 0.8754], ["Si", "2i", 0.125, 0.8757, 0.2509], ["Si", "2i", 0.2504, 0.1249, 0.8754], ["Si", "2i", 0.2499, 0.6251, 0.3752], ["Si", "2i", 0.3749, 0.6248, 0.7495], ["Si", "2i", 0.3755, 0.2503, 0.625], ["O", "2i", 0.0085, 0.2028, 0.1152], ["O", "2i", 0.0091, 0.3028, 0.8914], ["O", "2i", 0.0864, 0.7022, 0.6951], ["O", "2i", 0.0877, 0.8851, 0.3941], ["O", "2i", 0.1063, 0.6166, 0.4102], ["O", "2i", 0.1085, 0.9906, 0.697], ["O", "2i", 0.1162, 0.6078, 0.914], ["O", "2i", 0.118, 0.0106, 0.2067], ["O", "2i", 0.1944, 0.4908, 0.6067], ["O", "2i", 0.195, 0.2033, 0.5877], ["O", "2i", 0.2034, 0.5874, 0.1947], ["O", "2i", 0.2035, 0.1161, 0.009], ["O", "2i", 0.2956, 0.4906, 0.3837], ["O", "2i", 0.2974, 0.305, 0.9126], ["O", "2i", 0.305, 0.8925, 0.0084], ["O", "2i", 0.3054, 0.9117, 0.2972], ["O", "2i", 0.383, 0.5864, 0.8921], ["O", "2i", 0.3839, 0.2973, 0.4914], ["O", "2i", 0.3933, 0.8031, 0.5093], ["O", "2i", 0.3945, 0.0886, 0.8856], ["O", "2i", 0.41, 0.8033, 0.7945], ["O", "2i", 0.412, 0.1066, 0.615], ["O", "2i", 0.4904, 0.3836, 0.2943], ["O", "2i", 0.4905, 0.6081, 0.1963]], "relaxed_in": "r²SCAN+U (U = 1 eV on V)", "before_relaxation": {"source": "a calculated one from the Materials Project", "space_group": "Ia-3d", "cell": {"a": 12.229}, "sites": [["Ca", "24c", 0.125, 0, 0.25], ["V", "16a", 0, 0, 0], ["Si", "24d", 0.375, 0, 0.25], ["O", "96h", 0.0396, 0.0482, 0.6561]]}}, "notes_on_the_results": {"notes": ["Another state ties with parallel spins, which are shown by convention.", "The lowest orders that were compared lie within 1 meV per magnetic atom of each other, so in this method the crystal would order only below about 10 K, if at all, unless other pairs of spins couple more strongly.", "The crystal's structure is within 0.1 Å of space group Ia-3d.", "The crystal's relaxation began in space group Ia-3d with 80 atoms in the primitive cell, and didn't keep that symmetry.", "Through its 8 O, each Ca shares edges with 4 Ca, 4 V and 2 Si, and corners with 4 Si. Through its 6 O, each V shares edges with 6 Ca, and corners with 6 Si. Through its 4 O, each Si shares edges with 2 Ca, and corners with 4 Ca and 4 V.", "The relaxed crystal is itself among the listed phases, one from the Materials Project, and the Materials Project or the COD lists a sample in its space group.", "The magnetic order is undecided, since the lowest states are too close to rank with confidence.", "The gap depends on the order: in r²SCAN+U and on the same k-points, another state, with opposed spins and no net moment, has a gap that is 0.13 eV wider.", "Occupations of the d shells' natural orbitals, out of 1 for each spin, with U = 1 eV on V: V6, majority 0.99 × 2, 0.24, 0.22, 0.13 and minority 0.21, 0.20, 0.10, 0.07 × 2; V3, majority 0.99 × 2, 0.24, 0.22, 0.13 and minority 0.21, 0.20, 0.10, 0.07 × 2; V7, majority 0.99 × 2, 0.24, 0.22, 0.13 and minority 0.21, 0.20, 0.10, 0.07 × 2; V8, majority 0.99 × 2, 0.24, 0.22, 0.13 and minority 0.21, 0.20, 0.10, 0.07 × 2. Other sites are left out.", "The electrons with a U may settle in several states, and this is the lowest that a search found in this cell. The orbitals with a U have less symmetry than the starting structure, and the atoms were free to follow.", "The band gap is direct, at Γ. Both edges of the gap belong to the majority spin."]}, "run_times": {"relaxation_and_ground_state": ["The learned potential PET-OMat, first guess at the structure, which DFT may not use (80 atoms): 16 s on 4 vCPUs (AMD EPYC).", "r²SCAN+U single point (80 atoms, 3×3×3 k-mesh, spin-polarised): 44 s on 16 vCPUs (AMD EPYC).", "r²SCAN+U search for the lowest filling of the orbitals, 3 runs (80 atoms, spin-polarised, light settings): from 88 s (8 k-points) to 31 min (2×2×2 k-mesh) on 16 vCPUs (AMD EPYC), summing to 43 min.", "r²SCAN+U single point, 64 runs: from 22 s (80 atoms, 18 k-points, light settings) to 2.9 min (160 atoms, 8 k-points, spin-polarised, light settings) on 16 vCPUs (AMD EPYC), summing to 95 min.", "r²SCAN+U relaxation, 6 runs (80 atoms, spin-polarised): from 3.1 min (18 k-points, 7 steps) to 5.7 min (4×4×4 k-mesh, 2 steps) on 16 vCPUs (AMD EPYC), summing to 25 min.", "r²SCAN+U relaxation, 2 runs (160 atoms, 32 k-points, spin-polarised, 2 steps): 8.3 to 13 min each on 32 vCPUs (AMD EPYC).", "r²SCAN+U single point with band energies, 2 runs (80 atoms, 4×4×4 k-mesh, spin-polarised): 4.3 min (bands at 36 k-points) and 4.5 min (bands at 30 k-points) on 16 vCPUs (AMD EPYC).", "Together these used 57 vCPU-hours."]}}